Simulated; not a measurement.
{"formula": "CuAsO4", "space_group": "C2/m", "property": "point defect", "of": {"defect": "Si on As's site"}, "method": {"name": "HSE06 supercell at one k-point, with the atoms held where r²SCAN+rVV10 left them after a search in PBEsol, and corrected for its size", "program": "VASP 6.6.1, with our DFT code for the band gap and the permittivities, and pydefect 0.10.1 for the correction"}, "notes": ["Charges from +1 to −1 were calculated, in a supercell of 72 atoms whose images lie 9.6 Å apart. There, at one mean-value k-point, away from Γ, VASP relaxed nine defect structures with PBEsol, and then, with r²SCAN+rVV10, the best at each charge that the defect held. A relaxation stops, often at its first step in the second functional, once it is predicted to gain under 4 meV more in the first or 8 meV in the second, and that gain is counted. One that runs out of steps may have up to 50 meV left. The size correction (after Kumagai and Oba) uses a static permittivity of 4.5 to 18.0 by axis.", "Only the nearest neighbours are listed, so longer bonds may be left out.", "The remaining notes are on the crystal's structure and ground state.", "In our tests on oxides and fluorides of Cu or Ag that is beyond divalent, the gap in r²SCAN+rVV10 was typically 45 to 65% narrower than HSE06's, which may itself be too wide."], "caution": "Some of these results are doubtful; see the notes after them.", "values": {"host_band_gap_eV": 2.15, "stable_charges": [0, -1], "transition_levels": [{"charges": "0/-1", "above_valence_band_eV": null, "below_conduction_band_eV": null}]}, "structure": {"cell": {"a": 9.242, "b": 2.711, "c": 5.917, "beta": 122.2}, "sites": [["Cu", "2a", 0, 0, 0], ["As", "2d", 0, 0.5, 0.5], ["O", "4i", 0.1514, 0, 0.586], ["O", "4i", 0.4394, 0, 0.1384]], "relaxed_in": "r²SCAN+rVV10", "starting_structure": "a calculated one from the Alexandria database"}, "ground_state": {"method": "r²SCAN+rVV10", "program": "our DFT code", "energy_above_hull_meV_per_atom": 95, "magnetic_order": "none"}, "notes_on_the_results": {"notes": ["VASP then ran HSE06 on three of the defect's structures and on the perfect cell, with the atoms held. Those are the states that were stable in r²SCAN or might become so, and the hybrid hasn't tested any other charge. The valence-band top is the perfect cell's highest level, moved by r²SCAN's step from its k-point to the true top, and the gap of 2.1 eV is HSE06's by our DFT code.", "A carrier that is widely spread in r²SCAN isn't shown to be localised in the hybrid. In so small a cell its exchange with itself and the size correction then make its level too deep, so that isn't settled. In our tests such acceptors came out 0.15 to 0.35 eV deeper than measured.", "As the Fermi level rises through the gap, the defect's charge goes from 0 to −1. (0/−1) isn't settled, and came out 0.93 eV above the valence-band top and 1.22 eV below the conduction-band bottom. No positive state was found to be stable in the gap (though the crossing (+1/0) lies only 0.17 eV inside the valence band).", "Counting from the valence-band top, the study from r²SCAN+rVV10's energies, in the same gap, has (0/−1) not settled.", "At a charge of −1, it has 6 O at 1.77 to 1.85 Å, where As had 6 O at 1.82 to 1.90 Å. At a charge of 0, with one unpaired electron and 72% of the atoms' spin on six O, it has 6 O at 1.77 to 1.82 Å, where As had 6 O at 1.82 to 1.90 Å.", "At a charge of +1, HSE06 leaves a force of 0.7 eV/Å, net of any in the perfect cell, on an atom of a localised state that misses being stable by 0.17 eV, so that state might gain up to some tenths of an eV by relaxing. At a charge of 0 the structure wasn't relaxed in the hybrid, and may spread the hole too far in so polar a crystal, so its level may be deeper.", "The remaining notes are on the crystal's structure and ground state.", "Another structure of this formula, one built by analogy with a form of AuAsO₄, in space group C2/c, lies 16 meV per atom below the crystal."], "on_the_method": {"known_error": "Only two deep acceptors' levels were checked, which were 0.06 and 0.13 eV deeper than measured."}}, "run_times": {"this_property": ["Our DFT code, r²SCAN single point, 2 runs (6 atoms): 6 s (144 k-points) and 8 s (675 k-points) on 4 vCPUs (AMD EPYC).", "Our DFT code, r²SCAN single point with band energies, 3 runs (6 atoms, 400 k-points): from 7 s (bands at 33 k-points) to 16 s (bands at 498 k-points) on 4 vCPUs (AMD EPYC), summing to 31 s.", "Our DFT code, HSE06 single point with band energies (6 atoms, 240 k-points, bands at 5 k-points): 69 s on 16 vCPUs (AMD EPYC).", "Our DFT code, r²SCAN single point with band energies (6 atoms, 288 k-points, bands at 4 k-points): 8 s on 4 vCPUs (AMD EPYC).", "Our DFT code, r²SCAN DFPT Γ-point phonons, permittivity and Born charges with their ground state (6 atoms, 400 k-points, further k-points of its own for the field's response): 18 s on 16 vCPUs (AMD EPYC).", "pydefect, finite-size charge corrections, 17 runs: 2 to 4 s each on 4 vCPUs (AMD EPYC), summing to 52 s.", "Its runs, timed or not, include those on the perfect crystal, and the semilocal search for the defect's structures."]}}